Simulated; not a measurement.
{"formula": "Fe2SbAs3", "space_group": "Pm", "property": "magnetic ground state among collinear orders", "method": {"name": "r²SCAN", "program": "dft", "known_error": "On metals of V to Ni other than oxides and halides in our tests, it told rightly whether a magnet has a net moment or is an antiferromagnet in 82 of 96, made strong magnets' net moments 14% too large on average, and gave moments to 13 of 22 that have no magnetic order. Its competing phases and elements may have used any of our builds. Put on one zero, their energies agreed within 0.13 meV per atom in nine of ten, but about one magnetic run in fifty ended in another state."}, "notes": ["The moments are spins alone, and a site's is that within a sphere whose radius is about 0.4 of its atom's shortest bond.", "A label such as Fe1 counts that element's sites, in the structure's order.", "The values with spin–orbit coupling rest on a further run, with no atom moved and the spins started along c. All the others leave it out.", "The polarisation is averaged over about 0.1 eV.", "Moments that are too large can reverse the polarisation's sign, as they do in iron.", "r²SCAN puts the magnetic metals Cr, Fe and Co too low in energy beside many of their compounds, so one that has been made can seem unstable, most of all where that element is among its competing phases.", "In our tests r²SCAN made most magnetic metals' net moments too large, a few by over half. A weak moment can be several times too large, and even a large one may not be real."], "caution": "Some of these results are doubtful; see the notes after them.", "structure": {"cell": {"a": 5.26, "b": 3.178, "c": 6.168, "beta": 90.99}, "sites": [["Fe", "1a", 0, 0, 0], ["Fe", "1b", 0.4694, 0.5, 0.5182], ["Sb", "1a", 0.8109, 0, 0.3695], ["As", "1a", 0.1839, 0, 0.6618], ["As", "1b", 0.3071, 0.5, 0.1337], ["As", "1b", 0.6845, 0.5, 0.8793]], "relaxed_in": "r²SCAN", "starting_structure": "a calculated one from the Open Quantum Materials Database"}, "values": {"magnetic_order": "ferrimagnetic", "kind_of_order_is_decided_in_this_method": false, "net_moment_μB_per_formula_unit": 0.93, "magnetisation_T": 0.11, "site_moments_μB": {"Fe1": -1.08, "Fe2": 1.94}, "spin_polarisation_at_fermi_level_percent": 6, "with_spin_orbit": {"sizes_of_spin_moments_μB": {"Fe": {"from": 1.07, "to": 1.93}}, "net_spin_moment_μB_per_formula_unit": 0.93}, "without_it_on_the_same_k_points": {"sizes_of_spin_moments_μB": {"Fe": {"from": 1.07, "to": 1.93}}, "net_spin_moment_μB_per_formula_unit": 0.93}, "list_of_orders": [{"order": "spins opposed in none of the Fe1–Fe1 pairs at 3.16 Å, none of the Fe1–Fe2 pairs at 4.20 Å, all at 4.29 Å and all at 4.33 Å", "energy_meV_per_magnetic_atom": -13.4}, {"order": "spins opposed in none of the Fe1–Fe1 pairs at 3.16 Å, all of the Fe1–Fe2 pairs at 4.20 Å, none at 4.29 Å and all at 4.33 Å", "energy_meV_per_magnetic_atom": -11.3}, {"order": "spins opposed in none of the Fe1–Fe1 pairs at 3.16 Å, none of the Fe1–Fe2 pairs at 4.20 Å, all at 4.29 Å and none at 4.33 Å", "energy_meV_per_magnetic_atom": -8.8}, {"order": "parallel spins", "energy_meV_per_magnetic_atom": 0}, {"order": "the ground state's order (spins opposed in none of the Fe1–Fe1 pairs at 3.16 Å, all of the Fe1–Fe2 pairs at 4.20 Å, all at 4.29 Å and all at 4.33 Å)", "energy_meV_per_magnetic_atom": 13.0}, {"order": "spins opposed in all of the Fe1–Fe1 pairs at 3.16 Å, half of the Fe1–Fe2 pairs at 4.20 Å, half at 4.29 Å and half at 4.33 Å", "energy_meV_per_magnetic_atom": 33}]}, "ground_state": {"method": "r²SCAN", "program": "dft", "energy_above_hull_meV_per_atom": 61}, "notes_on_the_results": {"notes": ["By their coarse meshes of k-points, the list's energies can be several meV off.", "The magnetic order is undecided, since the lowest states are too close to rank with confidence. One of them has opposed spins and no net moment, and the values are for another. Spins are parallel out to 3.18 Å, and opposed in all of the Fe1–Fe2 pairs at 4.21 Å and in all at 4.31 Å.", "This is the lowest state found from 23 collinear starts. The list's distances and energies, per Fe, are from rougher runs with fewer k-points, on the structure relaxed from parallel spins. With the two compared states relaxed and with the full k-points, this state lies 21 meV per Fe below parallel spins. The order that is lowest in the list ends 5.4 meV per Fe above this one. The list leaves out further states, from −7.6 up."]}}